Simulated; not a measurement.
{"formula": "Rb3InS3", "space_group": "C2/m", "property": "orbital make-up of the electronic states", "method": {"name": "r²SCAN+rVV10, with Löwdin's projections of the states", "program": "our DFT code", "known_error": "In our tests on 61 crystals, our DFT code and VASP agreed within 0.05 eV on a centre and 1 point on a share nine times in ten, but another choice of orbitals often changes a share by 10 to 60% of itself, and typically moves a centre by 0.1 eV, or by 0.3 for an early metal's d and 0.7 for a metal's p."}, "notes": ["Our DFT code projects the states on free atoms' orbitals, made orthogonal by Löwdin's method, and our own script averages over energy, so counts and shares are approximate.", "A shell's centre is the mean energy of the middle 80% of its filled states, over all its element's atoms, and its marks are the means around their 10% and 90% points. Its count includes its share of the bonds, so a formally empty shell has one too.", "Energies are from the valence-band top, and states are counted down to −17 eV. A shell may have gaps between its marks, so its centre is a mean and needn't be a level. Weight in a distant band can pull a mark far out, and the centre too.", "The shares of the highest filled and the lowest empty state are means over any states that are degenerate with them. Those within 0.3 eV can differ, since a flatter band nearby can outweigh that state.", "These states are calculated without spin–orbit coupling, which would split In 5p and Rb 4p.", "The remaining notes are on the crystal's structure and ground state.", "The gap in r²SCAN+rVV10 is typically 20 to 30% too narrow, by our tests."], "caution": "Some of these results are doubtful; see the notes after them.", "structure": {"cell": {"a": 8.958, "b": 13.479, "c": 7.861, "beta": 101.36}, "sites": [["Rb", "4g", 0, 0.1768, 0], ["Rb", "4h", 0, 0.2465, 0.5], ["Rb", "4i", 0.3887, 0, 0.1458], ["In", "4i", 0.176, 0, 0.6486], ["S", "4i", 0.1013, 0, 0.3213], ["S", "8j", 0.199, 0.351, 0.2228]], "relaxed_in": "r²SCAN+rVV10", "starting_structure": "a calculated one from the Materials Project"}, "values": {"filled_shells": {"Rb 4p": {"electrons_per_atom": 6.0, "centre_eV": -10.11, "lower_mark_eV": -10.7, "upper_mark_eV": -9.8}, "In 5s": {"electrons_per_atom": 0.9, "centre_eV": -5.54, "lower_mark_eV": -11.8, "upper_mark_eV": -3.8}, "In 5p": {"electrons_per_atom": 1.7, "centre_eV": null, "lower_mark_eV": null, "upper_mark_eV": -1.2}, "S 3p": {"electrons_per_atom": 5.1, "centre_eV": -0.85, "lower_mark_eV": -3.0, "upper_mark_eV": -0.1}}, "shares_within_0.3_eV_of_the_valence_band_top_percent": {"S 3p": 96, "the rest": 4}, "shares_within_0.3_eV_of_the_conduction_band_bottom_percent": {"S 3p": 14, "In 5s": 9, "In 5p": 1, "the rest": 75}, "shares_of_the_highest_filled_state_percent": {"S 3p": 98, "the rest": 2}, "shares_of_the_lowest_empty_state_percent": {"S 3p": 10, "In 5s": 8, "In 5p": 1, "the rest": 81}}, "ground_state": {"method": "r²SCAN+rVV10", "program": "our DFT code", "energy_above_hull_meV_per_atom": 0, "magnetic_order": "none"}, "notes_on_the_results": {"notes": ["Part of In 5p lies far down, among the s bands, which pull its lower mark down to −11.3 eV, and can pull its centre too, which comes out at −4.80 eV, so neither is given as a value.", "The highest energy at which Rb 4p holds most of the states is −9.55 eV, and the next band begins 5.15 eV above that.", "The rest of the states lies in shells that aren't named, such as most elements' outer s, or in no orbital, as between the atoms. At the conduction-band bottom it is so large that the named shells are a poor description. Most metals' empty p shells aren't projected on, so their neighbours' counts and shares take in part of that weight."]}, "run_times": {"this_property": ["Our DFT code, r²SCAN+rVV10 single point with density of states (14 atoms, 4×4×4 k-mesh, 8×8×8 k-mesh for the density of states): 56 s on 16 vCPUs (AMD EPYC)."]}}